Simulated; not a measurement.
{"formula": "SbPCl4F6", "space_group": "P4/n", "property": "spin–orbit splittings at the band edges", "method": {"name": "r²SCAN with spin–orbit coupling", "program": "dft", "known_error": "In our tests on 11 semiconductors with no atom heavier than tellurium, r²SCAN's split-off energies were typically 5% under the measured ones (in Carrier and Wei, arXiv:cond-mat/0403409), while its gaps are usually too narrow, and its spin splittings have had only one test against measurement (Sakano et al., arXiv:1205.3005)."}, "notes": ["The bands, and so the gap, were made self-consistent with spin–orbit coupling, with no atom moved.", "The crystal has an inversion, which with time reversal keeps every level twofold, so no band's spins are split.", "The remaining notes are on the crystal's structure and ground state.", "In a crystal of molecules, the gap in r²SCAN+rVV10 was typically 35 to 45% narrower than by G₀W₀ in our tests."], "structure": {"origin_choice": 2, "cell": {"a": 8.397, "c": 6.456}, "sites": [["Sb", "2c", 0.25, 0.25, 0.3445], ["P", "2a", 0.25, 0.75, 0], ["Cl", "8g", 0.0682, 0.698, 0.1741], ["F", "2c", 0.25, 0.25, 0.0527], ["F", "2c", 0.25, 0.25, 0.6385], ["F", "8g", 0.0411, 0.3358, 0.3459]], "relaxed_in": "r²SCAN+rVV10", "starting_structure": "a measured one from the Crystallography Open Database"}, "values": {"r²SCAN_gap_without_the_coupling_eV": 5.27, "r²SCAN_gap_with_the_coupling_eV": 5.25, "valence_top_at": "Z", "conduction_bottom_at": "Γ", "valence_spin_splitting_meV": 0, "valence_spin_splitting_coefficient_α_eV_Å": 0, "conduction_spin_splitting_meV": 0, "conduction_spin_splitting_coefficient_α_eV_Å": 0}, "ground_state": {"method": "r²SCAN+rVV10", "program": "dft", "energy_above_hull_meV_per_atom": 136, "magnetic_order": "none"}, "notes_on_the_results": {"notes": ["Without the coupling, neither edge is a threefold level that lies clear of the other bands, so no split-off energy is given.", "The remaining notes are on the crystal's structure and ground state.", "Its volume ends 5% smaller than in the measured structure from which it began. The calculation leaves out thermal and zero-point expansion."]}, "run_times": {"this_property": ["r²SCAN single point (24 atoms, 24 k-points): 23 s on 4 vCPUs (Intel Xeon).", "r²SCAN single point (24 atoms, 96 k-points): 7 s on 16 vCPUs (Intel Xeon).", "r²SCAN single point with band energies (24 atoms, 24 k-points, bands at 27 k-points): 14 s on 16 vCPUs (Intel Xeon).", "r²SCAN single point with band energies (24 atoms, 24 k-points, bands at 6 k-points): 27 s on 4 vCPUs (Intel Xeon).", "r²SCAN+SOC single point with band energies (24 atoms, 24 k-points, with a search for the band edges over many further k-points): 24 s on 16 vCPUs (Intel Xeon).", "Together these used 15 vCPU-minutes."]}}